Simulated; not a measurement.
{"formula": "Li2CaSiSe4", "space_group": "I-42m", "property": "band gap", "method": {"name": "HSE06, without phonons or spin–orbit coupling, but for the values that name the coupling", "program": "dft", "known_error": "In our tests on 150 semiconductors to which it gave 1 to 4 eV, HSE06 missed the measured gap by 0.3 eV on average, and was up to about 1 eV too narrow in ionic ones."}, "notes": ["Coordinates of k are in the reciprocal axes of the conventional cell."], "values": {"band_gap_eV": 2.74, "gap_type": "direct", "valence_top_at": "zone-boundary point k = (0, 0, 1)", "conduction_bottom_at": "zone-boundary point k = (0, 0, 1)", "least_direct_gap_eV": 2.74, "band_gap_with_spin_orbit_eV": 2.72}, "structure": {"cell": {"a": 6.824, "c": 7.75}, "sites": [["Li", "4d", 0, 0.5, 0.25], ["Ca", "2a", 0, 0, 0], ["Si", "2b", 0, 0, 0.5], ["Se", "8i", 0.1938, 0.1938, 0.3333]], "relaxed_in": "r²SCAN", "starting_structure": "a calculated one, made by putting other elements into a structure from the Materials Project or the Crystallography Open Database and relaxing it with the learned potential PET-OMat"}, "ground_state": {"method": "r²SCAN", "program": "dft", "energy_above_hull_meV_per_atom": 17, "band_gap_eV": 2.27, "magnetic_order": "none"}, "notes_on_the_results": {"notes": ["The gap with spin–orbit coupling is HSE06's, less the 0.02 eV that the coupling takes from the gap in r²SCAN on this structure."]}, "run_times": {"this_property": ["HSE06 single point with band energies (8 atoms, 75 k-points, bands at 1 k-point): 12 s on 16 vCPUs (Intel Xeon 6975P-C).", "r²SCAN+SOC single point with band energies (8 atoms, 75 k-points, with a search for the band edges over many further k-points): 25 s on 16 vCPUs (Intel Xeon).", "Together these used 9.9 vCPU-minutes.", "Of these, the runs added for a study of the band edges with spin–orbit coupling (methods run: r²SCAN+SOC) used 6.7 vCPU-minutes.", "A calculation may also rest on runs that weren't added for it."]}}